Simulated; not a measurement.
{"formula": "Mg3Ga2Br8", "space_group": "C2/m", "property": "electric field gradients and quadrupole couplings", "method": {"name": "r²SCAN+rVV10", "program": "dft", "known_error": "In our tests on 74 crystals, 83 quadrupole couplings of various elements lay typically 10% from the measured ones, and within 25% four times in five, though small ones can be far off."}, "notes": ["The gradients are for atoms at rest. Vzz is the tensor's principal value of largest size. A coupling is the size of eQVzz/h, for the isotope's tabulated quadrupole moment Q (Stone, IAEA, INDC(NDS)-0833, 2021). A site's number counts its element's sites in the structure's order.", "The remaining notes are on the crystal's structure and ground state.", "The gap of a halide in r²SCAN+rVV10 is typically 25 to 35% too narrow, by our tests."], "structure": {"cell": {"a": 15.165, "b": 7.779, "c": 6.785, "beta": 107.68}, "sites": [["Mg", "2a", 0, 0, 0], ["Mg", "4h", 0, 0.2574, 0.5], ["Ga", "4i", 0.2737, 0, 0.8433], ["Br", "4i", 0.1023, 0, 0.4004], ["Br", "4i", 0.3894, 0, 0.5594], ["Br", "8j", 0.1024, 0.2389, 0.8969]], "relaxed_in": "r²SCAN+rVV10", "starting_structure": "a calculated one from the Alexandria database"}, "values": {"sites": {"Mg1": {"Vzz_1e21_V_per_m2": 0.41, "asymmetry": 0.27, "isotope": "25Mg", "quadrupole_coupling_size_MHz": 1.95, "highest_NQR_line_MHz": 0.577}, "Mg2": {"Vzz_1e21_V_per_m2": 0.107, "asymmetry": 0.06, "isotope": "25Mg", "quadrupole_coupling_size_MHz": 0.514, "highest_NQR_line_MHz": 0.154}, "Ga": {"Vzz_1e21_V_per_m2": -1.48, "asymmetry": 0.04, "isotope": "69Ga", "quadrupole_coupling_size_MHz": 6.14, "highest_NQR_line_MHz": 3.07}, "Br1": {"Vzz_1e21_V_per_m2": -3.11, "asymmetry": 0.56, "Vzz_axis": "along a", "isotope": "79Br", "quadrupole_coupling_size_MHz": 23.2, "highest_NQR_line_MHz": 12.2}, "Br2": {"Vzz_1e21_V_per_m2": -15.5, "asymmetry": 0.28, "Vzz_axis": "at 84° to its shortest bond (to Mg)", "isotope": "79Br", "quadrupole_coupling_size_MHz": 116, "highest_NQR_line_MHz": 58.6}, "Br3": {"Vzz_1e21_V_per_m2": -12.5, "asymmetry": 0.46, "Vzz_axis": "at 88° to its shortest bond (to Mg)", "isotope": "79Br", "quadrupole_coupling_size_MHz": 93.0, "highest_NQR_line_MHz": 48.1}}}, "ground_state": {"method": "r²SCAN+rVV10", "program": "dft", "energy_above_hull_meV_per_atom": 84, "magnetic_order": "none"}, "notes_on_the_results": {"notes": ["By Löwdin's projections, Br1's p orbital along the axis of Vzz holds 1.90 electrons, and the two across it 1.88 each on average; Br2's p orbital along the axis of Vzz holds 1.95 electrons, and the two across it 1.84 each on average; Br3's p orbital along the axis of Vzz holds 1.90 electrons, and the two across it 1.84 each on average. These counts move charge from anions to cations, so they compare only between sites with like neighbours, and to about 0.03 electron. In our tests an imbalance of under 0.2 electron followed the gradient poorly."]}, "run_times": {"this_property": ["r²SCAN+rVV10 single point with electric field gradients (13 atoms, 120 k-points): 12 s on 16 vCPUs (Intel Xeon).", "r²SCAN+rVV10 single point (13 atoms, 120 k-points): 11 s on 16 vCPUs (Intel Xeon).", "Together these used 6.1 vCPU-minutes."]}}